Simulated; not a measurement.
{"formula": "ZrTiO4", "space_group": "P2/c", "property": "phonon spectrum", "method": {"name": "harmonic phonons by finite displacements in r²SCAN", "program": "The DFT code for the forces and phonopy 4.13 for the interpolation, with our own scripts for the force constants and sums", "known_error": "In our tests of r²SCAN on insulators without moments, the highest optical frequency at Γ, without any longitudinal shift, was typically 1.3% from the measured one (91 crystals) and the entropy at 298 K 1.2% (62), with nine in ten within about 6 and 4%, but one soft polar mode was 30% too low."}, "notes": ["The force constants are from frozen waves at 8 distinct wavevectors, on a superlattice that is at least 9 Å across.", "The LO–TO splitting is from Born charges and ε∞ found by perturbation theory with r²SCAN.", "The optical frequencies at Γ are without the shift of the longitudinal modes.", "On a superlattice under 10 Å across the displacements may be off by 5% or more, since it has few of the long waves on which they rest.", "The sums over the modes are given whether or not the crystal survives to each temperature, and leave out anharmonicity and thermal expansion.", "An instability between the calculated wavevectors could be missed, as could a weak one to a uniform strain.", "The Debye temperature is that of a Debye spectrum with the same mean frequency, and can lie far from the usual one, which rests on the sound waves.", "The dispersion's lines are in the reciprocal axes of the conventional cell, and run from Γ up to the wave that doubles the primitive cell. A point with * is interpolated, which is least sure for the lowest branches, and can make a real mode imaginary. At ζ = 0 the longitudinal modes have their shift for that direction. On a superlattice under 10 Å across, a low mode with * can be off by half or more, as one was in our test of HfVGe.", "Wavevectors q are in the reciprocal axes of the conventional cell.", "The remaining notes are on the crystal's structure and ground state.", "In a wide-gap oxide of Ti, V, Nb, Ta, Mo or W, the gap in r²SCAN is typically 0 to 15% below the measured edge of absorption, by our tests."], "values": {"has_imaginary_modes": false, "highest_frequency_cm-1": 850, "optical_frequencies_at_gamma_cm-1": [141, 155, 166, 177, 195, 213, 216, 225, 234, 262, 270, 272, 310, 317, 362, 384, 389, 418, 420, 424, 433, 467, 512, 518, 530, 561, 591, 643, 652, 659, 671, 727, 781], "highest_longitudinal_frequency_at_gamma_cm-1": 827, "frequencies_at_zone_boundary_cm-1": {"q = (0, 1/2, 0)": [89, 108, 132, 133, 176, 185, 186, 214, 217, 254, 257, 275, 277, 293, 315, 323, 328, 346, 369, 371, 395, 418, 475, 484, 484, 496, 514, 546, 565, 571, 658, 664, 684, 695, 778, 784], "q = (1/2, 0, 0)": [101, 102, 139, 156, 163, 178, 221, 226, 238, 241, 254, 256, 274, 276, 312, 322, 346, 350, 371, 377, 396, 420, 433, 461, 491, 493, 523, 565, 585, 601, 606, 618, 657, 751, 767, 850], "q = (0, 0, 1/2)": [112, 112, 126, 126, 186, 186, 220, 220, 249, 249, 252, 252, 300, 300, 311, 311, 334, 334, 370, 370, 393, 393, 425, 425, 509, 509, 536, 536, 574, 574, 658, 658, 732, 732, 754, 754], "q = (1/2, 0, 1/2)": [119, 119, 160, 160, 188, 188, 208, 208, 256, 256, 274, 274, 304, 304, 315, 315, 363, 363, 371, 371, 402, 402, 445, 445, 504, 504, 522, 522, 571, 571, 598, 598, 732, 732, 764, 764], "q = (1/2, 1/2, 1/2)": [130, 130, 147, 147, 159, 159, 222, 222, 276, 276, 293, 293, 311, 311, 318, 318, 334, 334, 403, 403, 432, 432, 470, 470, 506, 506, 510, 510, 578, 578, 589, 589, 705, 705, 754, 754], "q = (1/2, 1/2, 0)": [132, 133, 155, 160, 182, 186, 225, 235, 236, 236, 268, 278, 278, 293, 330, 334, 348, 363, 374, 378, 420, 435, 440, 449, 509, 515, 519, 529, 569, 575, 589, 616, 692, 728, 768, 786], "q = (0, 1/2, 1/2)": [143, 143, 153, 153, 203, 203, 238, 238, 252, 252, 271, 271, 302, 302, 310, 310, 353, 353, 370, 370, 418, 418, 462, 462, 484, 484, 527, 527, 534, 534, 627, 627, 707, 707, 787, 787]}, "dispersion_cm-1": {"(ζ, 0, 0)": {"ζ = 0": [0, 0, 0, 141, 166, 167, 177, 195, 213, 225, 232, 262, 263, 270, 272, 317, 362, 372, 389, 417, 418, 424, 433, 438, 467, 512, 518, 555, 561, 643, 652, 659, 671, 727, 781, 829], "ζ = 1/4*": [62, 65, 148, 152, 156, 181, 187, 205, 208, 239, 247, 249, 252, 275, 305, 320, 343, 380, 383, 397, 402, 428, 432, 437, 483, 508, 515, 566, 570, 612, 633, 637, 664, 753, 765, 842], "ζ = 1/2": [101, 102, 139, 156, 163, 178, 221, 226, 238, 241, 254, 256, 274, 276, 312, 322, 346, 350, 371, 377, 396, 420, 433, 461, 491, 493, 523, 565, 585, 601, 606, 618, 657, 751, 767, 850]}, "(0, ζ, 0)": {"ζ = 0": [0, 0, 0, 141, 155, 166, 177, 195, 216, 220, 225, 234, 262, 270, 289, 310, 334, 362, 384, 389, 420, 424, 433, 467, 512, 518, 525, 530, 591, 625, 652, 659, 671, 703, 781, 782], "ζ = 1/4*": [57, 63, 112, 140, 163, 174, 175, 216, 218, 240, 241, 251, 262, 291, 300, 318, 325, 348, 373, 389, 408, 426, 433, 475, 506, 514, 522, 540, 582, 589, 659, 668, 673, 699, 779, 784], "ζ = 1/2": [89, 108, 132, 133, 176, 185, 186, 214, 217, 254, 257, 275, 277, 293, 315, 323, 328, 346, 369, 371, 395, 418, 475, 484, 484, 496, 514, 546, 565, 571, 658, 664, 684, 695, 778, 784]}, "(0, 0, ζ)": {"ζ = 0": [0, 0, 0, 141, 166, 177, 178, 195, 213, 219, 225, 234, 262, 270, 272, 317, 338, 362, 384, 389, 417, 424, 433, 467, 512, 518, 518, 561, 579, 643, 652, 659, 671, 727, 754, 781], "ζ = 1/4*": [64, 70, 141, 146, 156, 177, 199, 206, 215, 228, 239, 247, 266, 287, 306, 307, 320, 377, 381, 392, 400, 405, 414, 455, 509, 515, 529, 552, 574, 598, 653, 666, 700, 736, 749, 773], "ζ = 1/2": [112, 112, 126, 126, 186, 186, 220, 220, 249, 249, 252, 252, 300, 300, 311, 311, 334, 334, 370, 370, 393, 393, 425, 425, 509, 509, 536, 536, 574, 574, 658, 658, 732, 732, 754, 754]}}, "density_of_states": {"bin_width_cm-1": 50, "percent_of_modes": [0, 1, 7, 9, 9, 11, 10, 9, 7, 6, 9, 6, 4, 3, 4, 5, 0]}, "mean_frequency_cm-1": 393, "mean_frequency_by_element_cm-1": {"Zr": 209, "Ti": 331, "O": 455}, "debye_temperature_of_the_mean_frequency_K": 754, "widest_gap_cm-1": 0, "zero_point_energy_meV_per_atom": 73.1, "vibrational_free_energy_meV_per_atom": {"50 K": 73, "100 K": 72, "200 K": 66, "298 K": 53, "600 K": -23, "1000 K": -177}, "vibrational_entropy_J_per_K_mol_atoms": {"50 K": 0.5, "100 K": 2.9, "200 K": 9.7, "298 K": 16.2, "600 K": 30.8, "1000 K": 42.9}, "isochoric_heat_capacity_J_per_K_mol_atoms": {"50 K": 1.5, "100 K": 6.0, "200 K": 13.9, "298 K": 18.3, "600 K": 22.9, "1000 K": 24.2}, "isochoric_specific_heat_at_298_K_J_per_g_K": 0.541, "mean_on_site_force_constant_N_per_m": {"Zr": 296, "Ti": 383, "O": 224}, "rms_displacement_along_one_axis_at_298_K_Å": {"Zr": 0.058, "Ti": 0.058, "O": 0.072}, "rms_displacement_along_one_axis_at_0_K_Å": {"Zr": 0.033, "Ti": 0.037, "O": 0.053}, "rms_displacement_by_axis_at_298_K_Å": {"Zr": {"a": 0.059, "b": 0.058, "c": 0.058}, "Ti": {"a": 0.058, "b": 0.061, "c": 0.056}, "O": {"a": 0.071, "b": 0.072, "c": 0.072}}}, "measured": ["Measured on ZrTiO4 (Pbcn): heat capacity 114 J/(mol K) (298 K).", "Measured on ZrTiO4 (alloy, Pbcn): highest zone-centre phonon 799 cm⁻¹ (Raman spectroscopy).", "Measured on ZrTiO4 (zirconium titanate, Zr/Ti disordered, Pbcn): highest zone-centre phonon 790 cm⁻¹ (powder, Raman spectroscopy).", "Measured on ZrTiO4 (Pbcn): standard entropy 116.7 J/(mol K), or 19.45 J/(K·mol of atoms) (298 K).", "Measured on ZrTiO4 (Pbcn): standard entropy 116.7 J/(mol K) (298 K)."], "structure": {"cell": {"a": 4.901, "b": 5.186, "c": 5.047, "beta": 97.34}, "sites": [["Zr", "2e", 0, 0.237, 0.25], ["Ti", "2f", 0.5, 0.6948, 0.25], ["O", "4g", 0.239, 0.0776, 0.5915], ["O", "4g", 0.2558, 0.4355, 0.9941]], "relaxed_in": "r²SCAN", "starting_structure": "a calculated one from the Alexandria database"}, "ground_state": {"method": "r²SCAN", "program": "dft", "energy_above_hull_meV_per_atom": 5, "magnetic_order": "none"}, "notes_on_the_results": {"notes": ["The zone's boundary is listed only where a wave doubles the cell. The softest mode there has 61% of its kinetic energy on Zr, 25% on Ti and 13% on O. Zr moves furthest.", "The spectrum has no gap wider than 6 cm⁻¹."]}, "run_times": {"this_property": ["r²SCAN single point, 85 runs: from 11 s (12 atoms, 96 k-points) to 37 s (24 atoms, 48 k-points) on 4 vCPUs (AMD EPYC), summing to 37 min.", "r²SCAN DFPT permittivity and Born charges with their ground state (12 atoms, 90 k-points, further k-points of its own for the field's response): 7 s on 16 vCPUs (AMD EPYC).", "phonopy, phonon spectrum and thermal properties from given force constants (12 atoms): 5 s on 4 vCPUs (AMD EPYC).", "phonopy, phonon density of states from given force constants (12 atoms): 2 s on 4 vCPUs (AMD EPYC).", "phonopy, phonon dispersion from given force constants (12 atoms): 2 s on 4 vCPUs (AMD EPYC).", "Together these used 2.5 vCPU-hours."]}}